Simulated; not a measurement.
{"fragment": "CH2", "formula": "CH2", "covered_by": "F*, 14 in the cell, or 13.6 a nm²", "face": "Ir(111)", "about": "Part of a network of reactions for the thermal atomic layer deposition of Ir on itself. The slab was cut from the crystal at rev-vdW-DF2's lattice (a = 3.859 Å), and is 11.1 Å thick, with its lowest 67% of atoms held. In rev-vdW-DF2's tests of this slab with Cl, CO and an adatom, a finer k-mesh than the energies' moved an energy of adsorption by up to 0.02 eV (1.0%), a wider cell (where the site was the same) by 0.05 eV (2.3%), and more held layers by 0.06 eV (2.9%), where the percentages are of those energies' mean size.", "method": "Plane-wave PAW DFT in our DFT code. rev-vdW-DF2 made the structures and vibrations, from starts that learned potentials proposed, and r²SCAN+rVV10, optB88-vdW and RPBE are single points on those structures. optB88-vdW is close kin to rev-vdW-DF2, so their agreement shows little. RPBE has no dispersion, so it binds large fragments too weakly, to the slab and to each other. A star marks what is adsorbed. Energies are electronic, with no zero-point energy unless they say so. PET-MAD ran with D3 dispersion. The slab is Ir96, with its lowest 64 atoms held, in a cell of 1.03 nm² by 27.5 Å, with a dipole correction. Its k-mesh is 2×2 shifted for structures and 3×3 shifted for energies, which are extrapolated from a Gaussian smearing of 0.2 eV. Each energy had a search for lower electronic states. rev-vdW-DF2's also tested for a magnet, and the other methods have spin only where it found one. In a bond or a structure the slab's atoms are marked (s) and the layer's (l), and z is from the slab's highest atom under the layer alone. Atoms count as bonded within 1.22 times the sum of their covalent radii plus 0.1 Å, and hollows of different stacking aren't told apart. Wavenumbers are with the slab held still, so by the reduced mass the stretch of a bond to one of its atoms is too low, by up to about half where that atom is much the lighter. The layer is held still too, so the stretch of a heavy atom's bond to one of its light atoms can be several times too low. The layer's copies are spectators, and whatever the equation names is added to them. Every structure has that same count, which stay whole on the slab but are arranged anew, and its energy is taken against the layer alone, as its own search arranged it, which needn't be the lowest way. What is added can squeeze the spectators into the rest of a small cell, which can cost more than on a wide face at this coverage. Only a metal atom that is added, bare or in a complex, may bond to spectators, and not if one of its ligands is their like. Any other bond to one counts as another species, and so as another step. Whether such a layer would form, or last at a process's temperature, isn't tested here.", "the_layer_alone_in_rev-vdW-DF2": {"copies_by_their_bonds": {"F to 1 Ir": 14}}, "known_errors": ["Against 9 binding energies of H, O and small molecules on Ru, Rh and Ir, derived from measurements, the mean absolute error was 0.33 eV (29% of the mean size) in rev-vdW-DF2, 0.49 (43%) in r²SCAN+rVV10, 0.33 (29%) in optB88-vdW and 0.29 (25%) in RPBE. In rev-vdW-DF2, all of them were too strong. RPBE's error is mostly that of NH₃ and two alkanes, which it binds too weakly or not at all. In rev-vdW-DF2, 7 differences between them of over 0.2 eV (0.61 on average) were 25% off, and 100% had the right sign. So rev-vdW-DF2 missed our pass mark (0.2 eV and 25%, with differences under 50% off and 85% right in sign). Trends between faces are barely tested. No measured case had a halogen, a precursor or a large ligand, or was on Mo or a compound.", "That check is of clean faces. Among spectators only two values were checked, water's binding among O on Ru and CO's barrier to burning among O on Rh (with 0.44 of a layer, against the measured 0.5), and the mean absolute error was 0.18 eV (20% of the mean size) in rev-vdW-DF2, 0.33 (37%) in r²SCAN+rVV10, 0.18 (21%) in optB88-vdW and 0.27 (30%) in RPBE. These are too few for a pass.", "A lower arrangement may exist. A fragment that is no step's reactant has seldom had such a start.", "Of 161 random states and tops on covered faces, a search twice as long from another seed found one lower by over 0.1 eV for 29 (18%), by 1.12 eV at most, and only a higher one for 25. It found one for 1 of the 2 that had none.", "In 14 random cases with no spin in the narrower cells, VASP's r²SCAN+rVV10 gave the saddles' heights over their two ends within 0.008 eV of this program's on average (1.0% of their mean size), and 0.04 eV at worst."], "search": "The learned potential PET-MAD relaxed 72 starts, and then 32 changes to the lowest. Some were set aside, as it bonded to a spectator (16 starts); a spectator rose out of contact with the slab (3 starts). Another learned potential relaxed the lowest again. DFT relaxed 4 of the proposed structures.", "reaction": "CH4(g) → CH2* + H2(g)", "its_energy_eV": {"covered": {"rev-vdW-DF2": 0.59, "r²SCAN+rVV10": 0.51, "optB88-vdW": 0.55, "RPBE": 1.31, "range": "0.80 eV, 108% of their mean size (0.08 eV without RPBE)", "signs": "agree"}}, "in_rev-vdW-DF2": {"bonded": "C to 1 Ir", "bonds_to_the_slab_Å": {"C1–Ir(s)": [1.89]}, "own_bonds_Å": {"C1–H2": 1.1, "C1–H3": 1.1}, "bader_charge_e": 0.32, "bader_charges_e": {"C1": -0.08, "H2": 0.2, "H3": 0.2}, "work_function_eV": {"the_layer_alone": 8.56, "with_it": 8.06}, "wavenumbers_cm-1": "227 239 299 683 769 984 1302 2935 3073", "to_the_nearest_spectators_Å": ["H2–F(l) 1.99", "H3–F(l) 1.99", "C1–F(l) 2.71"], "structure_Å": "C1 0.00 0.00 2.01; H2 -0.47 -0.83 2.56; H3 0.46 0.83 2.56; Ir(s) 0.02 -0.01 0.12; F(l) -1.46 -2.42 1.90; F(l) 1.42 2.44 1.90; F(l) -1.35 2.35 1.90"}, "notes": ["So that value says nothing of the layer's effect, and isn't given."], "run_times": ["a search for a fragment's layers with the learned potential PET-MAD (118 atoms): 2,085 s on 16 vCPUs (AMD EPYC).", "anneals by molecular dynamics, and relaxations with a learned potential, and not DFT (110 atoms): 94 s on one shared H100.", "relaxations with a learned potential, and not DFT, 2 runs (110 to 113 atoms): 1 s each on one shared H100.", "rev-vdW-DF2 relaxation of a slab in our DFT code, 8 runs (110 to 113 atoms): 66 to 528 s each on 16 vCPUs (AMD EPYC, Intel Xeon).", "rev-vdW-DF2 single point on a slab in our DFT code, with a search for lower electronic states, 3 runs (110 to 113 atoms): 64 to 1,426 s each on 16 vCPUs (AMD EPYC, Intel Xeon).", "a search for a fragment's poses with the learned potential PET-MAD (99 atoms): 127 s on 16 vCPUs (AMD EPYC).", "a search for a fragment's poses among spectators with the learned potential PET-MAD (113 atoms): 338 s on 16 vCPUs (AMD EPYC).", "r²SCAN+rVV10 single point on a slab in our DFT code, with a search for lower electronic states, 2 runs (110 to 113 atoms): 298 to 309 s each on 16 vCPUs (AMD EPYC).", "optB88-vdW single point on a slab in our DFT code, with a search for lower electronic states, 2 runs (110 to 113 atoms): 61 to 132 s each on 16 vCPUs (AMD EPYC, Intel Xeon).", "RPBE single point on a slab in our DFT code, with a search for lower electronic states, 2 runs (110 to 113 atoms): 54 to 280 s each on 16 vCPUs (AMD EPYC, Intel Xeon).", "rev-vdW-DF2 force constants of an adsorbate by finite differences in our DFT code (113 atoms): 871 s on 16 vCPUs (Intel Xeon)."]}